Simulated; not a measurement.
{"formula": "SnVF4", "space_group": "Cmmm", "property": "orbital make-up of the electronic states", "method": {"name": "r²SCAN+U (U = 1 eV on V), with Löwdin's projections of the states", "program": "our DFT code", "known_error": "In our tests on eleven compounds of Cr to Ni, VASP's U, which acts on other orbitals than our DFT code's, gave the d states 1 to 9 points more of the valence edge, in one made the lowest empty state another band's, and moved the d states' centre up by up to 0.4 eV and the anion's p down by up to 0.6 in the five where those were compared, while another choice of orbitals often changes a share by 10 to 60% of itself."}, "notes": ["Our DFT code projects the states on free atoms' orbitals, made orthogonal by Löwdin's method, and our own script averages over energy, so counts and shares are approximate.", "A shell's centre is the mean energy of the middle 80% of its filled states, over all its element's atoms, and its marks are the means around their 10% and 90% points. Its count includes its share of the bonds, so a formally empty shell has one too.", "What a shell has below the lowest energy that is counted, as in the 2s bands of N, O and F, is left out, so its count can be short.", "Energies are from the valence-band top, and states are counted down to −12 eV, or −17 for Sn 5s. A shell may have gaps between its marks, so its centre is a mean and needn't be a level. Weight in a distant band can pull a mark far out, and the centre too.", "The U lowers the filled states of the shell that it acts on and raises the empty ones, so these figures depend on its size.", "The shares of the highest filled and the lowest empty state are means over any states that are degenerate with them. Those within 0.3 eV can differ, since a flatter band nearby can outweigh that state.", "The rest of the states lies in shells that aren't named, such as most elements' outer s, or in no orbital, as between the atoms. Most metals' empty p shells aren't projected on, so their neighbours' counts and shares take in part of that weight.", "These states are calculated without spin–orbit coupling, which would split Sn 5p.", "The remaining notes are on the crystal's structure and ground state.", "In our tests on five chlorides and bromides, the gap in r²SCAN with a U was up to 1.5 eV too narrow. We have tested no fluoride, whose gap may be several eV too narrow.", "r²SCAN+U can choose the wrong magnetic order, or give one to a crystal that really has none."], "caution": "The crystal's structure or ground state is in some doubt; see the notes after the results.", "values": {"filled_shells": {"Sn 5s": {"electrons_per_atom": 1.8, "centre_eV": -5.46, "lower_mark_eV": -9.2, "upper_mark_eV": -2.1}, "Sn 5p": {"electrons_per_atom": 0.7, "centre_eV": -7.0, "lower_mark_eV": -8.1, "upper_mark_eV": -4.7}, "V 3d": {"electrons_per_atom": 3.4, "centre_eV": -0.86, "lower_mark_eV": -6.3, "upper_mark_eV": -0.1}, "F 2p": {"electrons_per_atom": 5.6, "centre_eV": -6.33, "lower_mark_eV": -7.7, "upper_mark_eV": -5.1}}, "shares_within_0.3_eV_of_the_valence_band_top_percent": {"V 3d": 90, "F 2p": 8, "Sn 5p": 1, "the rest": 1}, "shares_within_0.3_eV_of_the_conduction_band_bottom_percent": {"Sn 5p": 68, "V 3d": 12, "F 2p": 10, "Sn 5s": 1, "the rest": 10}, "shares_of_the_highest_filled_state_percent": {"V 3d": 81, "F 2p": 16, "Sn 5s": 3, "the rest": 1}, "shares_of_the_lowest_empty_state_percent": {"Sn 5p": 64, "V 3d": 19, "F 2p": 7, "the rest": 11}, "other_spins_edge_below_the_valence_band_top_eV": 1.84, "other_spins_edge_above_the_conduction_band_bottom_eV": 0.03, "top_and_bottom_have_opposite_spins": false}, "structure": {"cell": {"a": 7.308, "b": 7.466, "c": 3.43}, "sites": [["Sn", "2a", 0, 0, 0], ["V", "2c", 0.5, 0, 0.5], ["F", "4g", 0.326, 0, 0], ["F", "4j", 0, 0.2231, 0.5]], "relaxed_in": "r²SCAN+U (U = 1 eV on V)", "starting_structure": "a calculated one from the Alexandria database"}, "ground_state": {"method": "r²SCAN+U", "program": "our DFT code", "energy_above_hull_meV_per_atom": 158, "magnetic_order": "ferromagnetic", "kind_of_order_is_decided_in_this_method": false}, "notes_on_the_results": {"notes": ["The remaining notes are on the crystal's structure and ground state.", "The magnetic order is undecided, since the lowest states are too close to rank with confidence.", "The gap depends on the order: in r²SCAN+U and on the same k-points, another state, with opposed spins and no net moment, has a gap that is 0.08 eV wider."]}, "run_times": {"this_property": ["Our DFT code, r²SCAN+U single point with density of states (6 atoms, 175 k-points, 1,936-point k-mesh for the density of states, spin-polarised): 15 s on 16 vCPUs (AMD EPYC)."]}}